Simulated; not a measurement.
{"formula": "Fr2TlSbBr6", "space_group": "Fm-3m", "property": "refractive index and optical absorption", "method": {"name": "r²SCAN+rVV10 by independent particles, moved to HSE06's gap, without excitons, local fields, phonons or spin–orbit coupling", "program": "dft", "known_error": "In our test on PbTe, whose gap spin–orbit coupling nearly closes, this method falsely made it a solar cell of 28% efficiency."}, "notes": ["The onsets share the error of HSE06's gap. In our tests on ten halides of Tl or Pb, HSE06 without spin–orbit coupling missed the measured gap by 0.3 eV on average, either way.", "In our tests on five halides of Tl or Pb, HSE06's gap with the coupling was 0.4 to 1.0 eV narrower than the measured one.", "The remaining notes are on the crystal's structure and ground state.", "Nearly all the compounds of Fr from which the hull is built are copies of like elements' compounds, so a missing competing phase is likelier than usual.", "Without spin–orbit coupling, the gap in r²SCAN+rVV10 of a halide of Tl or Pb is typically about 10% too narrow.", "With spin–orbit coupling a gap in r²SCAN+rVV10 is usually too narrow, so it needn't be nearer the real one than the gap without."], "caution": "Some of these results are doubtful; see the notes after them.", "values": {"refractive_index_at_long_wavelengths": 2.31, "electronic_permittivity": 5.35, "refractive_index_at_589_nm": 2.62, "abbe_number": null, "onset_of_direct_absorption_at_1_per_μm_eV": 1.36, "onset_above_band_gap_eV": 0.03, "onset_of_direct_absorption_at_10_per_μm_eV": 2.27, "direct_absorption_at_589_nm_per_μm": 7.8, "efficiency_of_an_ideal_solar_cell_0.5_μm_thick_by_direct_absorption_percent": 32.0}, "structure": {"cell": {"a": 11.704}, "sites": [["Fr", "8c", 0.25, 0.25, 0.25], ["Tl", "4a", 0, 0, 0], ["Sb", "4b", 0.5, 0.5, 0.5], ["Br", "24e", 0.2621, 0, 0]], "relaxed_in": "r²SCAN+rVV10", "starting_structure": "a guess, made by putting other elements into another crystal's structure, with its cell estimated from like compounds, by learned potentials and a fit to DFT's volumes"}, "ground_state": {"method": "r²SCAN+rVV10", "program": "dft", "energy_above_hull_meV_per_atom": 29, "magnetic_order": "none"}, "notes_on_the_results": {"notes": ["Spin–orbit coupling takes much of HSE06's gap, so this spectrum, which lacks it, may be far from the real one.", "Every transition is moved up by 0.23 eV, which makes the least direct gap 1.33 eV, as in HSE06. That is also its band gap.", "The transition across r²SCAN+rVV10's least direct gap, at Γ, is allowed: its Kane energy 2|p|²/m is 9.95 eV, as a mean over polarisations. That is summed over the 3 transitions within about 0.03 eV of the lowest.", "Up to 8 eV, the mean ε₂, smoothed by 0.1 eV, has peaks of 4.8 at 2.8 eV, 4.6 at 3.9 eV, 3.8 at 5.0 eV and 3.0 at 7.3 eV.", "Light of 589 nm lies above the direct gap, so the index there is the real part of a complex one, which we haven't tested and which can change fast with the wavelength. The index rises by 0.1391 from 656 to 486 nm, for an Abbe number of 11.7, which doesn't count, since the crystal absorbs at or near those wavelengths.", "Sunlight (AM1.5G) offers 35.1 mA/cm² above the band gap of 1.33 eV, of which a film 500 nm thick on a mirror, with no reflection at its front, absorbs 33.6. With only the radiative loss of a perfect absorber with that gap, a film's efficiency would be 32.0%.", "Spin–orbit coupling, which is left out, narrows the least direct gap by 0.63 eV, and may move the onsets by as much. The absorption at 589 nm could then be much stronger. A solar cell's efficiency could be far from this one."]}, "run_times": {"this_property": ["HSE06 single point (10 atoms, 4×4×4 k-mesh): 10 s on 16 vCPUs (AMD EPYC).", "r²SCAN+rVV10 single point with independent-particle optics, 2 runs (10 atoms, 4×4×4 k-mesh): 17 s (1 k-point for the optics, 19 empty bands) and 61 s (67 empty bands, k·p interpolation between the k-points) on 4 vCPUs (AMD EPYC).", "Together these used 7.9 vCPU-minutes."]}}